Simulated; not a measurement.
{"formula": "NaPbIF2", "space_group": "Cmcm", "property": "spin–orbit splittings at the band edges", "method": {"name": "r²SCAN with spin–orbit coupling", "program": "dft", "known_error": "In our tests on 11 semiconductors with no atom heavier than tellurium, r²SCAN's split-off energies were typically 5% under the measured ones (in Carrier and Wei, arXiv:cond-mat/0403409), while its gaps are usually too narrow, and its spin splittings have had only one test against measurement (Sakano et al., arXiv:1205.3005)."}, "notes": ["The bands, and so the gap, were made self-consistent with spin–orbit coupling, with no atom moved.", "The crystal has an inversion, which with time reversal keeps every level twofold, so no band's spins are split.", "Coordinates of k are in the reciprocal axes of the conventional cell.", "The remaining notes are on the crystal's structure and ground state.", "Without spin–orbit coupling, the gap in r²SCAN of a halide of Tl or Pb is typically about 10% too narrow.", "With spin–orbit coupling a gap in r²SCAN is usually too narrow, so it needn't be nearer the real one than the gap without."], "structure": {"cell": {"a": 5.915, "b": 13.029, "c": 5.814}, "sites": [["Na", "4c", 0, 0.0685, 0.25], ["Pb", "4c", 0, 0.3984, 0.25], ["I", "4c", 0, 0.756, 0.25], ["F", "8e", 0.2604, 0, 0]], "relaxed_in": "r²SCAN", "starting_structure": "a calculated one from the Open Quantum Materials Database"}, "values": {"r²SCAN_gap_without_the_coupling_eV": 3.23, "r²SCAN_gap_with_the_coupling_eV": 2.75, "valence_top_at": "near k = (0.5, 0, 0.5)", "conduction_bottom_at": "zone-boundary point k = (0, 1, 0)", "valence_spin_splitting_meV": 0, "valence_spin_splitting_coefficient_α_eV_Å": 0, "conduction_spin_splitting_meV": 0, "conduction_spin_splitting_coefficient_α_eV_Å": 0}, "ground_state": {"method": "r²SCAN", "program": "dft", "energy_above_hull_meV_per_atom": 0, "magnetic_order": "none"}, "notes_on_the_results": {"notes": ["Without the coupling, neither edge is a threefold level that lies clear of the other bands, so no split-off energy is given."]}, "run_times": {"this_property": ["r²SCAN+SOC single point with band energies (10 atoms, 48 k-points, with a search for the band edges over many further k-points): 19 s on 16 vCPUs (Intel Xeon)."]}}